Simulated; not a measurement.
{"material": "amorphous Ta₀.₇Ca₀.₃O₂.₀₅ on monolayer WS₂", "family": "amorphous insulators on monolayer channels", "design": {"channel": "WS2", "host": "Ta", "guest": "Ca", "share": 0.3, "nitrogen": 0}, "what": "one periodic stack of amorphous Ta₀.₇Ca₀.₃O₂.₀₅ and monolayer WS₂, with two interfaces", "formula": "Ca11Ta26W12H8O80S24", "method": "A stack is periodic, with one perfect trigonal prismatic sheet of 12 formula units between the two faces of a film of the insulator. The film was melted and quenched alone by the learned potential PET-MAD, with every mass set to 25 u, and four hydrogens on each face, which extra anions balance (two H₂O in an oxide). Restraints kept it within 21 Å, the anions apart, and each hydrogen on an anion near its face. That potential, with D3's dispersion, laid the sheet on the film and set the stack's height. Then r²SCAN+rVV10 relaxed its atoms for up to about eight steps at Γ, and r²SCAN at one other k-point lined up the sheet and the film's middle by the potentials at their atoms. The insulator's edges are medians over 6 cells of the glass alone, which PET-MAD quenched and r²SCAN relaxed. They are from PBE0 with 1/ε∞ of exact exchange, in one snapshot of PET-MAD's zero-point and 300 K vibrations. The sheet is cut from the 2H crystal, as r²SCAN+rVV10 relaxes that. Its edges are the free sheet's in HSE06, each moved as spin–orbit coupling moves r²SCAN's. The code is our DFT code, but for the crystal, the spin–orbit shifts and the glass's ε∞, which are VASP's.", "check_against_measurements": {"summary": "This method failed its check, against 20 barriers for holes by photoemission on MoS₂ and WS₂ of one or more layers. A change of insulator was 1.31 eV off (root mean square), where 0.5 was allowed and predicting no change gives 1.28. The values were 1.0 eV off, and the worst, one each of TiO₂ and ZnO, 2.5 eV. Three changes of channel on silica were 0.95 eV off, against 0.57. Six conduction edges by internal photoemission were from 0.4 eV too low to 1.4 eV too high. These figures are from before hydrogen was tethered to the anions in the melt. The channel's gap, which the barrier for electrons subtracts, is unchecked, as are the density, the permittivity and the bonds.", "properties": {}}, "caveats": ["The barriers rest on the dipoles of the film's faces, which the potential and the assumed amount of hydrogen set, and the standard errors leave that out. The potential feels no long-range field, and nothing keeps a film unpolarised. So a stack's barriers are for the film's middle, between faces whose own can differ by 2 eV. An insulator that is grown on a sheet may meet it quite differently, and its screening of the sheet's gap isn't included.", "A stack has a gap if r²SCAN gives it over 0.3 eV at its one k-point. The others are averaged in, and the mean is unsound if they are the majority.", "By our own rule, a cell is partly crystallised if its cations' strongest Bragg peak is over half a perfect crystal's. Glassy ones have 0.15 to 0.4 of it, and some lie between.", "The hybrid's gaps of these glasses can miss those of real films by about 2 eV either way. Silica's is 9.9 eV against a measured 8.9 (Afanas'ev and Stesmans, 2000).", "The quick quench leaves defects in some films, such as molecules of water, or silicon with under four anions."], "this_stack": {"electron_barrier_ev": 1.005, "hole_barrier_ev": 2.929, "r2scan_gap_at_one_k_point_ev": 2.384}, "mean_of_all_stacks": {"electron_barrier_ev": 1.362, "hole_barrier_ev": 2.572, "percent_with_a_gap": 100.0}, "partly_crystallised": false, "strongest_bragg_peak_of_the_cations": 0.246, "closest_pair_across_without_hydrogen": {"atoms": "S–O", "angstrom": 2.82}, "hydrogens_on_no_anion": 0, "quench_ps": 14.1, "structure_from_learned_potential": {"lattice_angstrom": [[10.97, 0.0, 0.0], [-5.485, 9.5, 0.0], [0.0, 0.0, 25.232]], "sites_fractional": [["W", 0.1663, 0.6568, 0.0551], ["S", 0.8331, 0.3237, 0.993], ["S", 0.8332, 0.3218, 0.1167], ["W", 0.3335, 0.9889, 0.0545], ["S", 0.9984, 0.6553, 0.9932], ["S", 0.9988, 0.6561, 0.117], ["W", 0.1675, 0.1564, 0.0543], ["S", 0.8327, 0.8229, 0.993], ["S", 0.8326, 0.8228, 0.1167], ["W", 0.3336, 0.4896, 0.0546], ["S", 0.9996, 0.1546, 0.993], ["S", 0.0014, 0.1562, 0.1158], ["W", 0.4989, 0.8222, 0.0542], ["S", 0.167, 0.4905, 0.9934], ["S", 0.1661, 0.489, 0.1166], ["W", 0.4999, 0.3227, 0.055], ["S", 0.1654, 0.9878, 0.9932], ["S", 0.1662, 0.9894, 0.1161], ["W", 0.6664, 0.656, 0.0545], ["S", 0.3342, 0.3232, 0.9927], ["S", 0.333, 0.3228, 0.1165], ["W", 0.8328, 0.9888, 0.0549], ["S", 0.5004, 0.656, 0.9924], ["S", 0.4999, 0.6566, 0.1161], ["W", 0.6668, 0.1564, 0.0544], ["S", 0.3323, 0.8221, 0.9925], ["S", 0.334, 0.8235, 0.1166], ["W", 0.8325, 0.4889, 0.0552], ["S", 0.5002, 0.1566, 0.9927], ["S", 0.5007, 0.1562, 0.1164], ["W", 0.9985, 0.8217, 0.0547], ["S", 0.6659, 0.4884, 0.9934], ["S", 0.6661, 0.4901, 0.1169], ["W", 0.9996, 0.3223, 0.0548], ["S", 0.6668, 0.9893, 0.9926], ["S", 0.6653, 0.9895, 0.1156], ["O", 0.5388, 0.189, 0.5258], ["Ta", 0.9001, 0.6653, 0.8448], ["Ca", 0.7212, 0.7976, 0.3838], ["O", 0.4192, 0.1714, 0.6425], ["O", 0.8004, 0.7412, 0.6922], ["O", 0.921, 0.7656, 0.5251], ["O", 0.7936, 0.5314, 0.786], ["O", 0.1471, 0.7859, 0.4567], ["O", 0.7951, 0.9934, 0.7416], ["O", 0.0691, 0.8366, 0.8506], ["Ta", 0.7388, 0.6399, 0.4902], ["O", 0.7901, 0.6461, 0.8976], ["Ta", 0.1976, 0.6859, 0.7029], ["O", 0.8546, 0.113, 0.2125], ["O", 0.7515, 0.2756, 0.4449], ["Ta", 0.9095, 0.9185, 0.7313], ["Ta", 0.8023, 0.4615, 0.4122], ["O", 0.0941, 0.9577, 0.3753], ["O", 0.9815, 0.545, 0.8645], ["Ta", 0.6862, 0.6055, 0.7536], ["Ca", 0.8454, 0.3486, 0.5324], ["Ta", 0.0452, 0.4558, 0.8191], ["O", 0.2991, 0.8061, 0.344], ["O", 0.9733, 0.2793, 0.5817], ["Ta", 0.1869, 0.1164, 0.3333], ["O", 0.6259, 0.5457, 0.5539], ["O", 0.1003, 0.4942, 0.6686], ["Ta", 0.2629, 0.743, 0.4956], ["O", 0.3423, 0.6888, 0.6584], ["Ta", 0.7186, 0.9937, 0.2641], ["Ta", 0.4042, 0.578, 0.7851], ["Ca", 0.5699, 0.8518, 0.6779], ["O", 0.2828, 0.3659, 0.4818], ["O", 0.3333, 0.1191, 0.301], ["O", 0.3017, 0.4655, 0.7264], ["O", 0.8854, 0.9943, 0.4361], ["O", 0.2292, 0.5108, 0.3315], ["O", 0.7729, 0.4846, 0.49], ["O", 0.8603, 0.2195, 0.6915], ["Ta", 0.5505, 0.1058, 0.457], ["O", 0.6564, 0.0537, 0.8285], ["O", 0.5758, 0.5917, 0.4499], ["O", 0.9409, 0.2392, 0.3722], ["Ta", 0.1295, 0.2991, 0.5255], ["O", 0.0908, 0.1759, 0.2841], ["Ca", 0.4774, 0.2728, 0.7257], ["O", 0.0119, 0.3247, 0.8919], ["Ta", 0.4827, 0.8877, 0.8085], ["Ca", 0.1933, 0.0845, 0.6191], ["O", 0.453, 0.4994, 0.6349], ["O", 0.223, 0.2796, 0.3704], ["O", 0.7038, 0.8056, 0.5104], ["O", 0.4456, 0.7756, 0.5432], ["O", 0.369, 0.1364, 0.7893], ["O", 0.5442, 0.9883, 0.6079], ["O", 0.9833, 0.2775, 0.4785], ["Ca", 0.4888, 0.0617, 0.3301], ["Ca", 0.4382, 0.5697, 0.5262], ["O", 0.8417, 0.6058, 0.6133], ["O", 0.8314, 0.7744, 0.7923], ["Ta", 0.5478, 0.1568, 0.5986], ["Ca", 0.0814, 0.7411, 0.3693], ["O", 0.5025, 0.6888, 0.3502], ["Ta", 0.9416, 0.1637, 0.6399], ["O", 0.5701, 0.6942, 0.7383], ["Ta", 0.2664, 0.4739, 0.65], ["O", 0.9467, 0.5894, 0.2957], ["O", 0.2305, 0.4928, 0.8284], ["Ca", 0.8535, 0.438, 0.6843], ["Ta", 0.2188, 0.9633, 0.8007], ["Ta", 0.8363, 0.1292, 0.4335], ["O", 0.0967, 0.734, 0.6532], ["O", 0.3317, 0.6506, 0.236], ["O", 0.0959, 0.6224, 0.5458], ["O", 0.7398, 0.3967, 0.2253], ["O", 0.4569, 0.1489, 0.4097], ["O", 0.0807, 0.0068, 0.767], ["O", 0.7102, 0.1661, 0.2887], ["O", 0.7248, 0.301, 0.6131], ["O", 0.3501, 0.7238, 0.7591], ["Ta", 0.0289, 0.7276, 0.5805], ["Ta", 0.8093, 0.3743, 0.2838], ["O", 0.8259, 0.6567, 0.4151], ["O", 0.1738, 0.9085, 0.5672], ["O", 0.4123, 0.9288, 0.4781], ["O", 0.3424, 0.903, 0.841], ["O", 0.987, 0.0118, 0.6649], ["O", 0.4985, 0.7375, 0.8371], ["Ca", 0.0795, 0.9544, 0.4747], ["O", 0.6454, 0.4843, 0.6918], ["O", 0.5482, 0.9845, 0.7394], ["O", 0.7117, 0.0646, 0.5063], ["O", 0.2117, 0.8526, 0.7419], ["O", 0.9789, 0.5124, 0.3987], ["Ta", 0.6611, 0.6036, 0.6267], ["O", 0.1536, 0.2696, 0.6499], ["O", 0.8003, 0.9551, 0.3183], ["O", 0.2277, 0.0972, 0.8732], ["Ta", 0.0837, 0.324, 0.3219], ["O", 0.0603, 0.5618, 0.7585], ["O", 0.2366, 0.4608, 0.5722], ["O", 0.6438, 0.032, 0.4061], ["O", 0.6809, 0.2682, 0.7411], ["Ca", 0.3643, 0.4964, 0.4047], ["O", 0.5162, 0.8989, 0.281], ["O", 0.7855, 0.0141, 0.6075], ["O", 0.7069, 0.3834, 0.3469], ["O", 0.6659, 0.835, 0.2177], ["O", 0.2879, 0.6188, 0.4577], ["O", 0.5137, 0.4824, 0.7932], ["O", 0.9154, 0.2757, 0.7964], ["O", 0.6416, 0.7587, 0.6114], ["O", 0.9853, 0.3643, 0.2704], ["Ta", 0.7372, 0.1448, 0.7608], ["Ta", 0.6422, 0.9022, 0.5528], ["Ta", 0.3787, 0.7168, 0.3088], ["O", 0.107, 0.1259, 0.5429], ["H", 0.9173, 0.2112, 0.2202], ["H", 0.9458, 0.6336, 0.2628], ["H", 0.2541, 0.5625, 0.2243], ["H", 0.5705, 0.7657, 0.2089], ["H", 0.322, 0.1767, 0.8754], ["H", 0.0101, 0.2361, 0.8892], ["H", 0.203, 0.0507, 0.9076], ["H", 0.0704, 0.3745, 0.9225]]}, "structure_after_r2scan": {"lattice_angstrom": [[10.97, 0.0, 0.0], [-5.485, 9.5, 0.0], [0.0, 0.0, 25.232]], "sites_fractional": [["W", 0.1665, 0.6526, 0.0553], ["S", 0.8327, 0.3186, 0.9931], ["S", 0.8337, 0.3176, 0.1175], ["W", 0.3342, 0.9847, 0.0551], ["S", 0.9991, 0.6515, 0.9933], ["S", 0.9997, 0.6516, 0.1178], ["W", 0.1681, 0.1521, 0.0549], ["S", 0.8335, 0.8192, 0.9932], ["S", 0.8333, 0.8181, 0.1178], ["W", 0.3343, 0.4847, 0.0549], ["S", 0.9998, 0.1499, 0.9932], ["S", 0.0024, 0.1519, 0.1166], ["W", 0.4994, 0.8178, 0.0546], ["S", 0.1675, 0.486, 0.9935], ["S", 0.1669, 0.4849, 0.1171], ["W", 0.5005, 0.3184, 0.0556], ["S", 0.1666, 0.9837, 0.9934], ["S", 0.1673, 0.9852, 0.1172], ["W", 0.6673, 0.6517, 0.0549], ["S", 0.3348, 0.3185, 0.9926], ["S", 0.3335, 0.3184, 0.1175], ["W", 0.8331, 0.9845, 0.0556], ["S", 0.5008, 0.6513, 0.9924], ["S", 0.5002, 0.6513, 0.1167], ["W", 0.6668, 0.1517, 0.0552], ["S", 0.3329, 0.8181, 0.9925], ["S", 0.3339, 0.8185, 0.1174], ["W", 0.8329, 0.4846, 0.0556], ["S", 0.5004, 0.152, 0.993], ["S", 0.5004, 0.1514, 0.1177], ["W", 0.9991, 0.8178, 0.0554], ["S", 0.6663, 0.4839, 0.9933], ["S", 0.6667, 0.4857, 0.1177], ["W", 0.9995, 0.3177, 0.0551], ["S", 0.667, 0.9851, 0.9928], ["S", 0.665, 0.9841, 0.1167], ["O", 0.5246, 0.1768, 0.5261], ["Ta", 0.9002, 0.6632, 0.8454], ["Ca", 0.722, 0.8014, 0.3831], ["O", 0.4217, 0.1727, 0.6429], ["O", 0.7956, 0.7437, 0.6911], ["O", 0.9196, 0.7685, 0.5249], ["O", 0.7893, 0.5284, 0.7881], ["O", 0.1473, 0.7924, 0.4579], ["O", 0.8001, 0.9975, 0.7439], ["O", 0.0697, 0.836, 0.8488], ["Ta", 0.7356, 0.6408, 0.4903], ["O", 0.7886, 0.6494, 0.8966], ["Ta", 0.1941, 0.6849, 0.7045], ["O", 0.8525, 0.114, 0.2117], ["O", 0.7524, 0.2791, 0.4468], ["Ta", 0.9107, 0.9205, 0.7312], ["Ta", 0.8012, 0.4638, 0.4126], ["O", 0.0928, 0.9595, 0.3741], ["O", 0.9792, 0.5424, 0.8669], ["Ta", 0.6884, 0.6062, 0.7535], ["Ca", 0.8556, 0.3621, 0.5323], ["Ta", 0.0446, 0.4556, 0.8212], ["O", 0.2966, 0.8054, 0.3418], ["O", 0.9787, 0.2884, 0.5826], ["Ta", 0.1863, 0.118, 0.3317], ["O", 0.6231, 0.5498, 0.5543], ["O", 0.0979, 0.4876, 0.6729], ["Ta", 0.2643, 0.7471, 0.4955], ["O", 0.3359, 0.6846, 0.6578], ["Ta", 0.7211, 0.9951, 0.2641], ["Ta", 0.4054, 0.5788, 0.7865], ["Ca", 0.5606, 0.8443, 0.679], ["O", 0.2831, 0.3701, 0.4816], ["O", 0.3343, 0.1228, 0.3], ["O", 0.3044, 0.4644, 0.7274], ["O", 0.8853, 0.9983, 0.4362], ["O", 0.2302, 0.513, 0.3313], ["O", 0.7672, 0.4845, 0.4904], ["O", 0.8506, 0.2127, 0.6887], ["Ta", 0.5504, 0.1084, 0.4562], ["O", 0.6558, 0.0582, 0.8281], ["O", 0.574, 0.591, 0.449], ["O", 0.9446, 0.2461, 0.372], ["Ta", 0.1315, 0.3025, 0.526], ["O", 0.0933, 0.1802, 0.2822], ["Ca", 0.4759, 0.2792, 0.7255], ["O", 0.0111, 0.3168, 0.8904], ["Ta", 0.4847, 0.8894, 0.8092], ["Ca", 0.1948, 0.0866, 0.6202], ["O", 0.4553, 0.4999, 0.6385], ["O", 0.2222, 0.2789, 0.3698], ["O", 0.6957, 0.8034, 0.5096], ["O", 0.4393, 0.7821, 0.5438], ["O", 0.3718, 0.1371, 0.788], ["O", 0.5523, 0.9922, 0.6099], ["O", 0.9832, 0.279, 0.4795], ["Ca", 0.4894, 0.0643, 0.3293], ["Ca", 0.4384, 0.5782, 0.5249], ["O", 0.8393, 0.6077, 0.6123], ["O", 0.8378, 0.7753, 0.7903], ["Ta", 0.5485, 0.1569, 0.5987], ["Ca", 0.0823, 0.7429, 0.3701], ["O", 0.5026, 0.6932, 0.3508], ["Ta", 0.9427, 0.1644, 0.6387], ["O", 0.5726, 0.6968, 0.7405], ["Ta", 0.2647, 0.4738, 0.652], ["O", 0.9442, 0.5911, 0.2974], ["O", 0.2315, 0.4961, 0.829], ["Ca", 0.8524, 0.4376, 0.6826], ["Ta", 0.2204, 0.9653, 0.8001], ["Ta", 0.8377, 0.1347, 0.4323], ["O", 0.0882, 0.7234, 0.654], ["O", 0.3405, 0.6482, 0.2357], ["O", 0.0908, 0.6218, 0.5451], ["O", 0.7377, 0.3982, 0.2262], ["O", 0.4589, 0.1552, 0.4094], ["O", 0.0843, 0.0099, 0.7655], ["O", 0.7107, 0.1678, 0.2884], ["O", 0.7248, 0.305, 0.6101], ["O", 0.3535, 0.7253, 0.7583], ["Ta", 0.0262, 0.7284, 0.5803], ["Ta", 0.8091, 0.3756, 0.2838], ["O", 0.8264, 0.6593, 0.4159], ["O", 0.1753, 0.9085, 0.5697], ["O", 0.4161, 0.9236, 0.4702], ["O", 0.3423, 0.9039, 0.8403], ["O", 0.9844, 0.0108, 0.6639], ["O", 0.4989, 0.7391, 0.8381], ["Ca", 0.0745, 0.9574, 0.473], ["O", 0.6522, 0.4871, 0.692], ["O", 0.5492, 0.984, 0.7393], ["O", 0.7073, 0.0638, 0.5049], ["O", 0.2144, 0.8552, 0.7408], ["O", 0.9784, 0.5152, 0.4007], ["Ta", 0.6591, 0.6074, 0.6273], ["O", 0.1527, 0.2687, 0.6506], ["O", 0.8055, 0.9638, 0.3194], ["O", 0.229, 0.0977, 0.872], ["Ta", 0.085, 0.3273, 0.3204], ["O", 0.0622, 0.5681, 0.7616], ["O", 0.242, 0.4615, 0.5737], ["O", 0.648, 0.041, 0.404], ["O", 0.6786, 0.2694, 0.7391], ["Ca", 0.3636, 0.498, 0.4039], ["O", 0.5186, 0.9033, 0.281], ["O", 0.7966, 0.0178, 0.6013], ["O", 0.7068, 0.3822, 0.3478], ["O", 0.6686, 0.8295, 0.2222], ["O", 0.2825, 0.6173, 0.4589], ["O", 0.5145, 0.4829, 0.7928], ["O", 0.914, 0.2803, 0.7944], ["O", 0.6357, 0.7607, 0.6109], ["O", 0.9852, 0.367, 0.2697], ["Ta", 0.7356, 0.1469, 0.7597], ["Ta", 0.6411, 0.9062, 0.5524], ["Ta", 0.3808, 0.7196, 0.3076], ["O", 0.1094, 0.1298, 0.5436], ["H", 0.9196, 0.2118, 0.2186], ["H", 0.9437, 0.638, 0.2651], ["H", 0.2567, 0.5747, 0.2193], ["H", 0.5758, 0.7611, 0.21], ["H", 0.3222, 0.1781, 0.8762], ["H", 0.9949, 0.2223, 0.8868], ["H", 0.1994, 0.049, 0.9059], ["H", 0.0681, 0.3586, 0.9219]]}, "definitions": "The barrier for holes is the channel's valence edge less the insulator's, and that for electrons is the insulator's conduction edge less the channel's. By our own rule, the glass's valence edge passes over one filled level for every 20 anions, which in oxides usually puts it 0.2 to 0.7 eV under the highest, and with nitrogen can put it further. Its conduction edge passes over up to as many empty levels that are spread over fewer than ten atoms.", "run_times": ["r²SCAN and HSE06 on the channel in our DFT code, 2 runs (3 to 12 atoms): 22 to 28 s each on 16 vCPUs (AMD EPYC, Intel Xeon).", "melt, quench and vibrations of the glass with PET-MAD, 6 runs (104 atoms): 1,608 to 1,800 s each on 4 vCPUs (AMD EPYC).", "r²SCAN relaxation of the glass in our DFT code, 6 runs (104 atoms): 127 to 1,175 s each on 16 vCPUs (AMD EPYC, Intel Xeon).", "levels of the glass in our DFT code, once with HSE06 and twice with dielectric-dependent PBE0, 6 runs (104 atoms): 307 to 960 s each on 16 vCPUs (AMD EPYC, Intel Xeon).", "melt and quench of the film with PET-MAD, 16 runs (125 atoms): 1,939 to 2,838 s each on 4 vCPUs (AMD EPYC).", "relaxation of the sheet on the film with PET-MAD and D3, 16 runs (161 atoms): 454 to 661 s each on 4 vCPUs (AMD EPYC).", "r²SCAN+rVV10 relaxation of the stack in our DFT code, 16 runs (161 atoms): 71 to 257 s each on 16 vCPUs (AMD EPYC, Intel Xeon)."]}